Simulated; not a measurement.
{"formula": "Ba3ZnRuIrO9", "space_group": "P-3m1", "property": "magnetic ground state among collinear orders", "method": {"name": "r²SCAN", "program": "The DFT code, and the DFT code for spin–orbit coupling, in r²SCAN's locally collinear form", "known_error": "On insulators without a U in our tests, it told rightly whether a magnet has a net moment or is an antiferromagnet in 124 of 135, missed measured ordered moments by 0.4 μB on average, and gave an order to 9 of 22 that really have none. Its competing phases and elements may have used one too. Put on one zero, their energies agreed within 0.13 meV per atom in nine of ten, but about one magnetic run in fifty ended in another state."}, "notes": ["The moments are spins alone, and a site's is that within a sphere whose radius is about 0.4 of its atom's shortest bond. That holds only a third to three quarters of a 4d or 5d ion's spin.", "A label such as O1 counts that element's sites, in the structure's order.", "The values with spin–orbit coupling rest on a further run, with no atom moved and the spins started along c. All the others leave it out.", "The ground state's two gaps alone don't show whether spin–orbit coupling has inverted the bands.", "The magnetic orders were compared without spin–orbit coupling, which is strong on Ru and Ir, and can change which is lowest."], "caution": "Some of these results are doubtful; see the notes after them.", "structure": {"cell": {"a": 5.78, "c": 14.242}, "sites": [["Ba", "2c", 0, 0, 0.2488], ["Ba", "2d", "1/3", "2/3", 0.0877], ["Ba", "2d", "1/3", "2/3", 0.4108], ["Zn", "1a", 0, 0, 0], ["Zn", "1b", 0, 0, 0.5], ["Ru", "2d", "1/3", "2/3", 0.6533], ["Ir", "2d", "1/3", "2/3", 0.8443], ["O", "6i", 0.1716, 0.8284, 0.5835], ["O", "6i", 0.1706, 0.8294, 0.9171], ["O", "6i", 0.484, 0.516, 0.7496]], "relaxed_in": "r²SCAN", "starting_structure": "a calculated one from the Materials Project"}, "values": {"magnetic_order": "antiferromagnetic", "kind_of_order_is_decided_in_this_method": true, "net_moment_μB_per_formula_unit": 0.0, "site_moments_μB": {"Ru": [1.4, -1.4], "Ir": [0.68, -0.68], "O1": [0.2, -0.2], "O2": [0.21, -0.21, 0.16, -0.16]}, "with_spin_orbit": {"sizes_of_spin_moments_μB": {"Ru": 1.39, "Ir": 0.62, "O": {"from": 0.02, "to": 0.21}}}, "without_it_on_the_same_k_points": {"sizes_of_spin_moments_μB": {"Ru": 1.4, "Ir": 0.69, "O": {"from": 0.01, "to": 0.21}}}, "list_of_orders": [{"order": "spins opposed in all of the Ir–Ru pairs at 2.71 Å, all of the Ru–Ru pairs at 5.51 Å and none of the Ir–Ir pairs at 5.56 Å", "energy_meV_per_magnetic_atom": -18.5}, {"order": "the ground state's order (spins opposed in all of the Ir–Ru pairs at 2.71 Å, 2/3 of the Ru–Ru pairs at 5.51 Å and 1/3 of the Ir–Ir pairs at 5.56 Å)", "energy_meV_per_magnetic_atom": -12.9}, {"order": "spins opposed in all of the Ir–Ru pairs at 2.71 Å, 1/3 of the Ru–Ru pairs at 5.51 Å and 1/3 of the Ir–Ir pairs at 5.56 Å", "energy_meV_per_magnetic_atom": -6.8}, {"order": "Ir opposed to Ru (spins opposed in all of the Ir–Ru pairs at 2.71 Å, none of the Ru–Ru pairs at 5.51 Å and none of the Ir–Ir pairs at 5.56 Å)", "energy_meV_per_magnetic_atom": 0}]}, "ground_state": {"method": "r²SCAN", "program": "The DFT code, and the DFT code for spin–orbit coupling, in r²SCAN's locally collinear form", "energy_above_hull_meV_per_atom": 5}, "notes_on_the_results": {"notes": ["By their coarse meshes of k-points, the list's energies can be several meV off.", "Spins are opposed in all of the Ir–Ru pairs at 2.72 Å.", "This is the lowest state found from 19 collinear starts. The list's distances and energies, per Ru or Ir atom, are from rougher runs with fewer k-points, on the structure relaxed from parallel spins. With the two compared states relaxed and with the full k-points, this state lies 23 meV per Ru or Ir atom below the state that parallel spins led to. The order that is lowest in the list has no final run to set against this one, so the pattern of the opposed spins is in doubt. Some spins of a parallel start turned over by themselves, so there is no relaxed parallel state to compare with. The list leaves out further states, from −1.6 up.", "In its magnetic order, a distortion strains the crystal by up to 0.3% and shifts atoms by up to 0.02 Å, which is averaged out in the structure that is given. Before that averaging, Ir has 6 O at 1.92 to 2.04 Å.", "Without a U, the gap in r²SCAN of a compound with moments on an open d shell can be several times too narrow.", "The two runs' gaps are 0.07 eV with the coupling and 0.16 eV without it. The gap with the coupling is given as it stands, so its difference from the ground state's own gap includes the change of PAW data. With the coupling, single spins ended up to 22° from their starting order and axis, so its changes include that. The spins' common axis was held where it started, and another may be lower in energy.", "With spin–orbit coupling, Ir's spin density can point many ways within each atom, and r²SCAN has no unique form for that. The run with it takes the locally collinear form, which follows the spin's direction at each point. The gap and Ir's spin can depend strongly on that choice, and on the code. The projected form, which is the DFT code's default and takes only the spin along one axis, tends to give narrower gaps, and the multicollinear form wider ones. None is known to be the most accurate.", "The integral of the spin density's size, whatever its direction, is 4.41 μB per formula unit with the coupling and 4.58 without it."]}}